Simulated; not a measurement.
{"material": "amorphous SiO₂/largely crystalline HfO₂ with an oxide layer of 75% Ti and 25% Te", "family": "dipole layers between amorphous silica and largely crystalline hafnia", "design": {"dopant": "Ti", "codopant": "Te", "share": 25}, "added_cations_1e14_per_cm2": {"Te": 1.81, "Ti": 5.44}, "method": "Learned potentials made this structure. NEP89 quenched the two films, and PET-MAD relaxed them, and then, with every mass set to 25 u, melted the middle of the stack at 5000 K, held it at 3200 K for 4.5 ps, cooled it to 1400 K in 9 ps and then to 100 K, and relaxed it. r²SCAN at 500 eV (PAW, Γ point, dipole correction) then relaxed it for up to 12 steps, towards 0.12 eV/Å. Atoms tagged 0 stayed where the potentials put them, and those tagged 2 moved as one body. The undoped stacks' and crystalline oxides' values were calculated beforehand in the DFT code, with the same PAW files. A threshold shift is the vacuum step of a blank, which is the same stack with a layer of HfO₂, less this stack's.", "check_against_measurements": "This method missed its check: for six elements, differences between mean shifts were 0.32 V off, where 0.25 was allowed and predicting no change gives 0.44. That supports a large change's direction, and not its size. The other quantities are unchecked. No measured shift was compared for Te. Measured with Ti alone, in other stacks: about +0.25 V for 1 nm of its oxide (Maeng et al., Applied Physics Letters 96, 082905, 2010).", "limits": "There is no silicon channel, gate metal or fixed charge, and the layer was put at the interface by hand. The potentials have no explicit long-range electrostatics. PET-MAD's energies favour large dipoles more than r²SCAN's do, so it probably exaggerates differences between layers. The slab's free faces can set its gap. The melt's height is fixed by an assumed volume for each oxide, which the added thickness mostly repeats.", "note": "This is one small glass. Its step scatters from glass to glass by 0.6 to 1.2 V, depending on the layer, so only the mean of many is a prediction. A state's shares are as the DFT code divides it among the atoms, and another division would give other shares.", "zero_of_the_shifts": "The blank only adds HfO₂ to HfO₂, which should shift nothing, yet its vacuum step lies 0.26 ± 0.05 V from that of the stack with no layer, for an unknown cause. So the zero of these shifts is unsure by about that much, and those from the blank were mostly more negative than the measured ones.", "threshold_shift_of_all_cells_V": {"mean": -0.373, "standard_error": 0.063, "cells": 126, "mean_from_the_stack_with_no_layer": -0.104}, "r2SCAN": {"vacuum_step_hafnia_less_silica_eV": -0.477, "slab_gap_eV": 2.994, "highest_filled_state_shares": {"O": 0.95, "Si": 0.0, "Hf": 0.05, "Ti": 0.0, "Te": 0.0}, "lowest_empty_state_shares": {"O": 0.2, "Si": 0.01, "Hf": 0.0, "Ti": 0.77, "Te": 0.01}, "threshold_shift_V": -1.131, "largest_force_left_eV_per_angstrom": 0.479, "dopants": {"Te": {"effective_coordination_number": 3.11, "oxygen_bond_angstrom": 1.909, "share_of_its_oxygens_on_Si": 0.29, "share_of_its_oxygens_on_Hf": 0.29}, "Ti": {"effective_coordination_number": 4.1, "oxygen_bond_angstrom": 1.862, "share_of_its_oxygens_on_Si": 0.23, "share_of_its_oxygens_on_Hf": 0.5}}, "Si_O_Si_bridges": 44, "oxygens_on_one_Si": 8, "O_O_bonds": 0}, "structure_from_the_learned_potentials": {"cell_angstrom": [10.5, 10.5, 29.0], "elements": "O O O Si O Si O Si O O O Si Si O Si O Si O O Si O O O Si Si O O O Si Si O Si O Si O Si O Si O Si O O Si O Si O O O O Si O O O O O O O O O O Si O Si O Si O O O O O Si O Hf Hf O Hf O O O O O O Hf O Hf Hf O Hf O Hf O O O O O Hf Hf Hf O O Hf O Hf O O O O Hf Hf O O O Hf O O O Hf O O Hf O O O Hf O O O O O O Hf O Hf O O O Hf O O Hf O O Hf O Ti O O Ti O O Ti O Ti O Ti O O Ti Te O Te O O O O O O O", "tags": "111010011010001111101001000000111001010101100100101101010011110010001110222112122122121111221112111212121121212122121122212221212111212212121221111111111111111111111111", "positions_angstrom": [[2.614, 5.694, 9.886], [3.22, 1.424, 11.801], [4.666, 0.532, 9.823], [3.048, 6.274, 8.449], [5.922, 6.054, 9.923], [3.704, 4.766, 5.984], [3.866, 1.414, 7.494], [3.563, 0.123, 10.9], [9.023, 10.492, 12.066], [5.513, 8.206, 5.369], [4.38, 6.063, 12.164], [8.765, 9.824, 6.302], [5.03, 0.634, 8.311], [2.208, 0.648, 5.545], [10.449, 9.76, 11.871], [1.993, 6.84, 13.025], [5.668, 7.364, 9.013], [6.622, 0.216, 11.421], [8.495, 1.384, 9.805], [8.962, 6.721, 6.493], [6.718, 9.347, 18.198], [8.94, 5.704, 7.773], [10.147, 10.12, 5.458], [1.076, 7.8, 13.967], [7.987, 1.631, 8.288], [7.657, 6.452, 5.522], [0.04, 3.918, 8.93], [5.44, 9.821, 7.42], [5.764, 9.775, 5.813], [8.961, 4.293, 8.569], [4.331, 9.459, 11.756], [5.934, 9.262, 11.505], [0.566, 1.284, 9.015], [3.611, 1.467, 5.894], [2.461, 5.691, 5.381], [3.021, 5.599, 12.966], [8.666, 0.412, 7.492], [8.02, 3.987, 11.656], [1.766, 6.825, 7.628], [1.007, 10.235, 9.142], [6.324, 6.992, 7.567], [8.321, 4.363, 10.1], [2.956, 4.229, 10.498], [6.371, 1.542, 8.361], [6.106, 6.777, 5.961], [7.866, 2.427, 11.98], [8.414, 3.063, 7.639], [5.112, 5.533, 5.558], [2.401, 10.054, 9.937], [1.471, 6.856, 6.019], [6.179, 8.539, 10.038], [0.04, 9.468, 10.248], [4.819, 0.511, 5.217], [2.428, 4.323, 12.061], [8.879, 8.308, 6.898], [4.544, 3.979, 10.554], [3.632, 4.993, 7.604], [3.628, 3.132, 5.572], [0.027, 8.486, 12.895], [0.374, 2.627, 11.325], [8.015, 0.987, 11.294], [6.563, 8.504, 12.827], [1.202, 9.896, 5.964], [1.726, 8.403, 5.484], [5.354, 5.235, 11.166], [1.096, 9.805, 7.568], [4.09, 7.516, 8.648], [7.354, 10.024, 5.485], [6.573, 4.656, 12.024], [2.314, 3.044, 9.662], [0.73, 2.704, 9.74], [10.402, 6.494, 5.751], [4.052, 9.358, 23.349], [9.309, 9.353, 23.361], [5.199, 0.605, 23.783], [3.096, 9.324, 19.59], [1.655, 4.134, 20.085], [0.273, 2.353, 21.964], [9.417, 7.534, 20.059], [5.525, 5.857, 21.964], [5.195, 4.108, 23.778], [4.175, 3.981, 19.993], [4.048, 5.855, 23.348], [8.055, 2.354, 21.778], [5.653, 0.585, 18.533], [1.39, 0.605, 22.246], [6.836, 4.269, 20.156], [0.246, 7.726, 18.599], [9.38, 6.402, 17.773], [8.129, 5.88, 19.584], [0.276, 9.355, 21.966], [8.05, 5.857, 21.777], [0.222, 6.866, 15.023], [1.663, 9.326, 18.11], [3.678, 5.031, 17.932], [1.385, 7.604, 22.242], [2.958, 5.719, 16.278], [2.791, 2.379, 19.571], [6.924, 7.636, 20.13], [2.759, 0.61, 23.721], [0.279, 0.532, 18.408], [10.452, 7.6, 23.776], [2.871, 5.7, 19.692], [5.195, 7.606, 23.779], [1.998, 8.771, 14.893], [1.622, 0.59, 20.049], [8.013, 0.606, 23.739], [5.478, 7.751, 17.752], [4.05, 2.355, 23.35], [1.093, 4.296, 16.156], [2.798, 5.852, 21.759], [4.13, 7.522, 19.326], [1.386, 4.103, 22.243], [2.804, 9.366, 21.761], [1.406, 2.232, 17.996], [5.53, 9.358, 21.969], [8.314, 2.442, 19.651], [6.463, 5.931, 18.139], [2.755, 4.106, 23.717], [9.307, 2.351, 23.36], [0.27, 5.852, 21.96], [9.22, 4.14, 19.365], [8.01, 7.606, 23.734], [6.64, 4.106, 22.26], [10.452, 4.102, 23.778], [6.9, 0.5, 20.149], [2.802, 2.353, 21.76], [8.796, 4.566, 13.0], [2.756, 7.607, 23.711], [9.439, 0.726, 19.912], [8.156, 9.292, 19.7], [6.666, 2.438, 18.491], [9.304, 5.851, 23.36], [4.133, 0.583, 19.887], [8.009, 4.104, 23.734], [8.059, 9.363, 21.778], [5.518, 4.108, 18.479], [10.456, 0.602, 23.781], [1.679, 7.527, 20.091], [6.644, 0.606, 22.263], [8.951, 1.495, 17.555], [5.529, 2.356, 21.97], [6.64, 7.606, 22.261], [1.441, 6.429, 17.509], [0.912, 2.361, 15.882], [5.256, 3.854, 16.249], [6.537, 7.996, 15.744], [1.644, 1.959, 12.553], [8.821, 4.774, 15.774], [4.158, 9.66, 17.724], [4.809, 2.115, 16.146], [4.212, 2.189, 17.914], [2.583, 9.928, 16.244], [1.03, 0.443, 16.307], [8.203, 1.406, 15.897], [7.252, 2.704, 14.768], [3.543, 0.786, 15.572], [10.347, 5.648, 16.37], [7.714, 8.505, 14.447], [9.587, 9.306, 18.164], [7.481, 4.536, 14.511], [9.78, 2.16, 15.232], [3.346, 5.087, 14.428], [1.06, 0.249, 12.493], [8.139, 10.276, 14.975], [1.786, 2.428, 14.282], [4.064, 7.286, 16.414], [6.212, 1.043, 16.459]]}, "structure_after_r2SCAN": {"cell_angstrom": [10.5, 10.5, 29.0], "elements": "O O O Si O Si O Si O O O Si Si O Si O Si O O Si O O O Si Si O O O Si Si O Si O Si O Si O Si O Si O O Si O Si O O O O Si O O O O O O O O O O Si O Si O Si O O O O O Si O Hf Hf O Hf O O O O O O Hf O Hf Hf O Hf O Hf O O O O O Hf Hf Hf O O Hf O Hf O O O O Hf Hf O O O Hf O O O Hf O O Hf O O O Hf O O O O O O Hf O Hf O O O Hf O O Hf O O Hf O Ti O O Ti O O Ti O Ti O Ti O O Ti Te O Te O O O O O O O", "tags": "111010011010001111101001000000111001010101100100101101010011110010001110222112122122121111221112111212121121212122121122212221212111212212121221111111111111111111111111", "positions_angstrom": [[2.569, 5.656, 9.851], [3.158, 1.393, 11.748], [4.642, 0.545, 9.815], [3.048, 6.274, 8.449], [6.011, 6.133, 9.967], [3.704, 4.766, 5.984], [3.866, 1.414, 7.494], [3.534, 0.091, 10.867], [9.002, 10.414, 11.977], [5.513, 8.206, 5.369], [4.389, 5.978, 12.06], [8.765, 9.824, 6.302], [5.03, 0.634, 8.311], [2.208, 0.648, 5.545], [10.411, 9.682, 11.772], [1.83, 6.674, 12.603], [5.68, 7.392, 9.008], [6.605, 0.286, 11.442], [8.502, 1.341, 9.775], [8.962, 6.721, 6.493], [6.549, 9.508, 17.715], [8.94, 5.704, 7.773], [10.147, 10.12, 5.458], [0.886, 7.494, 13.646], [7.987, 1.631, 8.288], [7.657, 6.452, 5.522], [0.04, 3.918, 8.93], [5.44, 9.821, 7.42], [5.764, 9.775, 5.813], [8.961, 4.293, 8.569], [4.33, 9.447, 11.709], [5.937, 9.31, 11.43], [0.538, 1.265, 8.989], [3.611, 1.467, 5.894], [2.461, 5.691, 5.381], [2.975, 5.543, 12.766], [8.666, 0.412, 7.492], [8.048, 4.009, 11.65], [1.766, 6.825, 7.628], [0.989, 10.224, 9.121], [6.324, 6.992, 7.567], [8.304, 4.379, 10.07], [2.976, 4.166, 10.362], [6.371, 1.542, 8.361], [6.106, 6.777, 5.961], [8.132, 2.43, 11.937], [8.414, 3.063, 7.639], [5.112, 5.533, 5.558], [2.384, 10.019, 9.905], [1.471, 6.856, 6.019], [6.179, 8.64, 9.938], [0.013, 9.412, 10.155], [4.819, 0.511, 5.217], [2.531, 4.18, 11.951], [8.879, 8.308, 6.898], [4.562, 4.009, 10.27], [3.632, 4.993, 7.604], [3.628, 3.132, 5.572], [-0.117, 8.345, 12.694], [0.455, 2.575, 11.291], [8.041, 0.994, 11.275], [6.57, 8.432, 12.656], [1.202, 9.896, 5.964], [1.726, 8.403, 5.484], [5.374, 5.162, 11.054], [1.096, 9.805, 7.568], [4.09, 7.516, 8.648], [7.354, 10.024, 5.485], [6.456, 4.355, 11.896], [2.322, 2.996, 9.521], [0.746, 2.684, 9.695], [10.402, 6.494, 5.751], [3.87, 9.462, 22.823], [9.126, 9.457, 22.835], [5.016, 0.709, 23.257], [2.928, 9.483, 19.15], [1.523, 4.235, 19.567], [0.09, 2.457, 21.438], [9.224, 7.677, 19.596], [5.342, 5.961, 21.438], [5.012, 4.212, 23.252], [3.988, 4.086, 19.238], [3.866, 5.958, 22.822], [7.872, 2.457, 21.252], [5.494, 0.768, 18.028], [1.207, 0.709, 21.72], [6.659, 4.334, 19.61], [0.084, 7.772, 18.166], [9.255, 6.437, 17.363], [8.011, 5.945, 19.104], [0.093, 9.459, 21.44], [7.867, 5.961, 21.251], [0.022, 6.525, 14.644], [1.517, 9.282, 17.685], [3.841, 5.576, 17.292], [1.202, 7.708, 21.716], [2.754, 6.412, 15.871], [2.661, 2.479, 19.073], [6.703, 7.736, 19.517], [2.576, 0.714, 23.195], [0.211, 0.514, 17.859], [10.269, 7.703, 23.25], [2.685, 5.822, 19.089], [5.012, 7.709, 23.253], [1.842, 8.232, 14.751], [1.44, 0.637, 19.554], [7.83, 0.709, 23.213], [5.483, 7.796, 17.504], [3.867, 2.458, 22.824], [0.748, 4.139, 15.915], [2.615, 5.956, 21.233], [3.974, 7.718, 18.911], [1.203, 4.207, 21.717], [2.621, 9.47, 21.235], [1.324, 2.227, 17.54], [5.347, 9.462, 21.443], [8.162, 2.554, 19.173], [6.472, 5.986, 17.619], [2.572, 4.21, 23.191], [9.124, 2.455, 22.834], [0.087, 5.956, 21.434], [9.11, 4.228, 18.933], [7.827, 7.71, 23.208], [6.458, 4.21, 21.734], [10.269, 4.206, 23.252], [6.741, 0.645, 19.643], [2.62, 2.457, 21.234], [8.65, 4.77, 12.926], [2.573, 7.711, 23.185], [9.245, 0.808, 19.272], [8.019, 9.437, 19.17], [6.627, 2.529, 17.883], [9.121, 5.955, 22.834], [3.985, 0.834, 19.427], [7.826, 4.208, 23.208], [7.876, 9.467, 21.252], [5.435, 4.221, 17.84], [10.273, 0.706, 23.255], [1.511, 7.622, 19.64], [6.462, 0.71, 21.737], [9.169, 1.674, 16.796], [5.346, 2.459, 21.444], [6.457, 7.71, 21.735], [1.373, 6.343, 17.33], [0.869, 2.287, 15.536], [5.471, 3.864, 15.668], [6.506, 7.88, 15.5], [1.604, 1.844, 12.564], [8.434, 4.519, 15.729], [3.946, 9.978, 17.375], [4.654, 2.026, 15.494], [4.072, 2.337, 17.216], [2.762, 9.75, 15.841], [1.189, 0.395, 15.855], [8.421, 1.488, 15.173], [7.222, 2.668, 14.306], [3.658, 0.435, 14.904], [10.02, 5.4, 16.019], [7.703, 8.425, 14.238], [9.433, 9.35, 17.622], [7.064, 4.522, 14.441], [9.967, 1.934, 14.308], [3.192, 5.283, 14.319], [1.058, 0.101, 12.437], [7.988, 10.228, 14.655], [2.128, 2.464, 14.226], [3.938, 7.941, 16.062], [5.968, 1.045, 15.943]]}, "run_times": ["melt and quench of 2 cells with the learned potential PET-MAD, 64 runs (168 atoms): 2,744 to 5,994 s each on 4 vCPUs (AMD EPYC, Intel Xeon).", "r²SCAN relaxation, 128 runs (168 atoms): 97 to 1,153 s each on 16 vCPUs (AMD EPYC, Intel Xeon).", "HSE06 single point, 4 runs (168 atoms): 422 to 689 s each on 16 vCPUs (AMD EPYC, Intel Xeon)."]}